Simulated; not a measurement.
{"formula": "Cs2RbVF6", "space_group": "R-3m", "property": "effective masses", "method": {"name": "r²SCAN+U without spin–orbit coupling or phonons, as the bare bands' conductivity masses, averaged over each edge's carriers at 300 K", "program": "The DFT code and BoltzTraP2 26.3.1"}, "notes": ["A carrier's mass is the harmonic mean over directions.", "The distance to the next band is the least at one k-point, among the states within 0.1 eV of the edge.", "A density-of-states mass is that of one band with both spins which would hold as many carriers.", "The moments are held in their order, which a real crystal may have lost at 300 K. Another order, even of nearly the same energy, can halve or double a heavy mass.", "Values are capped at 50 mₑ. A heavier mass is only rough, and the interpolation's noise can make it far too light.", "These masses can depend strongly on the U, and with the same U two codes differed by a quarter in one of our tests. Real carriers in such a crystal may hop as small polarons, which are left out.", "Coordinates of k are in the reciprocal axes of the conventional cell.", "The remaining notes are on the crystal's structure and ground state.", "In our tests on five chlorides and bromides, the gap in r²SCAN with a U was up to 1.5 eV too narrow. We have tested no fluoride, whose gap may be several eV too narrow.", "r²SCAN+U can choose the wrong magnetic order, or give one to a crystal that really has none.", "With a U, an order of the d orbitals can distort a crystal far more than it really does."], "caution": "Some of these results are doubtful; see the notes after them.", "values": {"electron_mass_mₑ": "over 50", "electron_masses_by_direction_mₑ": {"in the ab plane": "over 50", "along c": "over 50"}, "electron_density_of_states_mass_mₑ": 16, "effective_density_of_conduction_states_at_300_K_per_cm3": 1.6e+21, "conduction_bottom_at": "Γ", "distance_to_the_next_conduction_band_of_its_spin_eV": 2.14, "distance_to_the_conduction_bottom_of_the_other_spin_eV": 1.22, "hole_mass_mₑ": "over 50", "hole_masses_by_direction_mₑ": {"in the ab plane": "over 50", "along c": "over 50"}, "hole_density_of_states_mass_mₑ": 27, "effective_density_of_valence_states_at_300_K_per_cm3": 3.6e+21, "valence_top_at": "zone-boundary point k = (0, 0.5, 1)", "distance_to_the_next_valence_band_of_its_spin_eV": 0.0, "distance_to_the_valence_top_of_the_other_spin_eV": "over 3"}, "structure": {"cell": {"a": 6.51, "c": 16.074}, "sites": [["Cs", "6c", 0, 0, 0.2489], ["Rb", "3a", 0, 0, 0], ["V", "3b", 0, 0, 0.5], ["F", "18h", 0.141, 0.859, 0.5701]], "relaxed_in": "r²SCAN+U (U = 1 eV on V)", "starting_structure": "a calculated one from the Alexandria database"}, "ground_state": {"method": "r²SCAN+U", "program": "dft", "energy_above_hull_meV_per_atom": 0, "magnetic_order": "ferromagnetic", "kind_of_order_is_decided_in_this_method": false}, "notes_on_the_results": {"notes": ["Electrons, whose edge lies at Γ: 160 mₑ in the ab plane and 200 along c, with a harmonic mean of 170. Their density-of-states mass, that of one band with both spins which would hold as many carriers as all their valleys do, is 16.0 mₑ. At the edge's own wavevector, the next band of its spin lies 2.24 eV higher. Among the states within 0.1 eV of the edge, that vertical distance falls to about 2.14 eV. The other spin's edge lies about 1.22 eV higher.", "Holes, whose edge lies at the zone-boundary point k = (0, 0.5, 1): 96 mₑ in the ab plane and 150 along c, with a harmonic mean of 110. Their density-of-states mass, that of one band with both spins which would hold as many carriers as all their valleys do, is 27.5 mₑ. At the edge's own wavevector, the next band of its spin lies 0.07 eV lower. Among the states within 0.1 eV of the edge, that vertical distance falls to zero. The other spin's edge lies about 3.58 eV lower.", "The gap of these bands, 1.87 eV, is well under HSE06's, 3.69, but HSE06 can overstate the gaps of such compounds, so either may be the nearer.", "The remaining notes are on the crystal's structure and ground state.", "The crystal's structure is within 0.1 Å of space group Fm-3m.", "The crystal's relaxation began in space group R-3 with 10 atoms in the primitive cell, and ended within 0.03 Å of the higher symmetry of space group R-3m.", "The magnetic order is undecided, since the lowest states are too close to rank with confidence."], "on_the_method": {"known_error": "We have no test on magnets or on bands as narrow as its electrons' and holes', whose masses depend strongly on the functional and the U, and whose real carriers often hop as small polarons."}}, "run_times": {"this_property": ["r²SCAN+U single point with band energies, 4 runs (10 atoms, 6×6×6 k-mesh, spin-polarised): from 19 s to 27 s (both of those: bands at 320 k-points) on 16 vCPUs (AMD EPYC), summing to 90 s.", "BoltzTraP2, band interpolation and Boltzmann transport (10 atoms, 3 bands, 172 irreducible k-points): 4 s on 4 vCPUs (Intel Xeon).", "Together these used 24 vCPU-minutes."]}}